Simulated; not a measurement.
{"formula": "Si", "space_group": "Fd-3m", "property": "sound speeds, the Debye temperature, and rough estimates of the thermal conductivity", "method": {"name": "Christoffel's equation for sound, starting from the crystal as relaxed in BLYP", "program": "dft", "run_in": "BLYP", "by_quantity": ["Debye temperature, longitudinal speed of sound, transverse speed of sound: BLYP, from the elastic constants"], "in_general": "The elastic constants, from strained cells in the ground state's own method, give the speeds and the Debye temperature. Cahill's model gives the conductivity of a glass, and Slack's formula a rough one for the crystal, with no scattering calculated and the anharmonicity guessed from Poisson's ratio. In our test on 51 measured crystals, with r²SCAN's elastic constants, Slack's was typically off by a factor of 2.6, either way. The ground state's own program gives the stresses. Our own scripts fit the elastic constants to them, and apply the published formulas."}, "values": {"longitudinal_sound_speed_of_a_polycrystal_in_km/s": 8.6, "shear_sound_speed_of_a_polycrystal_in_km/s": 5.38, "Debye_mean_of_the_sound_speeds_in_km/s": 5.9, "highest_sound_speed_in_any_direction_in_km/s": 8.99, "lowest_sound_speed_in_any_direction_in_km/s": 4.77, "acoustic_impedance_of_a_polycrystal_in_MRayl": 19.0, "Debye_temperature_from_the_elastic_constants_in_K": 635, "least_lattice_thermal_conductivity_at_300_K_by_Cahill's_model_in_W/(m_K)": 1.11, "lattice_thermal_conductivity_at_300_K_by_Slack's_formula_in_W/(m_K)": 94.5}, "structure": {"origin_choice": 2, "cell": {"a": 5.533}, "sites": [["Si", "8a", 0.125, 0.125, 0.125]], "relaxed_in": "BLYP", "starting_structure": "a measured one from the Crystallography Open Database"}, "notes_on_the_results": {"notes": ["Sound, from the elastic constants by the DFT code's BLYP: in a polycrystal 8.60 km/s lengthwise and 5.38 in shear, from a bulk modulus of 78.2 GPa, a shear modulus of 63.7 GPa and a density of 2.20 g/cm³. Its acoustic impedance is 19.0 MRayl.", "The three waves' speeds in km/s are 8.11, 5.83 and 5.83 along a. Over all directions they range from 4.77 to 8.99.", "Debye temperature: 635 K, from a mean speed of 5.90 km/s, which is over the single crystal's directions and weights the slowest waves most.", "Cahill's model gives 1.11 W/(m K) at 300 K for the conductivity that its lattice would have as a glass, which is roughly the least that it could have.", "Slack's formula gives 95 W/(m K) at 300 K, for 2 atoms in the primitive cell and a Grüneisen parameter of 1.21, which is only guessed from Poisson's ratio, 0.18. No scattering of phonons was calculated."]}, "run_times": {"this_calculation": ["BLYP relaxation in a fixed cell for the elastic constants, 2 runs (2 atoms, 11×11×11 k-mesh, 3 steps): 9 s each on 4 vCPUs (Intel Xeon)."]}}